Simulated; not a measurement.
{"formula": "NaSr3NbO6", "space_group": "R-3c", "property": "phonon spectrum", "method": {"name": "harmonic phonons by finite displacements in r²SCAN", "program": "The DFT code for the forces and phonopy 4.13 for the interpolation, with our own scripts for the force constants and sums", "known_error": "In our tests of r²SCAN on insulators without moments, the highest optical frequency at Γ, without any longitudinal shift, was typically 1.3% from the measured one (91 crystals) and the entropy at 298 K 1.2% (62), with nine in ten within about 6 and 4%, but one soft polar mode was 30% too low."}, "notes": ["The force constants are from frozen waves at 4 distinct wavevectors, on a superlattice that is at least 13 Å across.", "The LO–TO splitting is from Born charges and ε∞ found by perturbation theory with r²SCAN.", "The sums over the modes are given whether or not the crystal survives to each temperature, and leave out anharmonicity and thermal expansion.", "An instability between the calculated wavevectors could be missed, as could a weak one to a uniform strain.", "The Debye temperature is that of a Debye spectrum with the same mean frequency, and can lie far from the usual one, which rests on the sound waves.", "The dispersion's lines are in the reciprocal axes of the conventional cell, and run from Γ up to the wave that doubles the primitive cell. A point with * is interpolated, which is least sure for the lowest branches, and can make a real mode imaginary. At ζ = 0 the longitudinal modes have their shift for that direction.", "Wavevectors q are in the reciprocal axes of the conventional cell.", "The remaining notes are on the crystal's structure and ground state.", "In a wide-gap oxide of Ti, V, Nb, Ta, Mo or W, the gap in r²SCAN is typically 0 to 15% below the measured edge of absorption, by our tests."], "structure": {"cell": {"a": 9.781, "c": 11.579}, "sites": [["Na", "6a", 0, 0, 0.25], ["Sr", "18e", 0.3522, 0, 0.25], ["Nb", "6b", 0, 0, 0], ["O", "36f", 0.0256, 0.1792, 0.4004]], "relaxed_in": "r²SCAN", "starting_structure": "a calculated one from the Materials Project"}, "values": {"has_imaginary_modes": false, "highest_frequency_cm-1": 708, "optical_frequencies_at_gamma_cm-1": [97, 97, 98, 112, 119, 119, 124, 124, 124, 125, 139, 139, 156, 156, 164, 172, 172, 173, 182, 182, 187, 196, 196, 197, 203, 203, 213, 214, 221, 221, 232, 232, 260, 260, 269, 293, 293, 303, 309, 328, 328, 360, 380, 380, 384, 384, 389, 406, 406, 408, 426, 451, 455, 455, 512, 516, 516, 520, 520, 560, 560, 700, 703], "frequencies_at_zone_boundary_cm-1": {"q = (1/2, 0, 1/2)": [72, 72, 82, 82, 102, 102, 115, 115, 120, 120, 129, 129, 135, 135, 142, 142, 144, 144, 169, 169, 176, 176, 181, 181, 188, 188, 201, 201, 212, 212, 224, 224, 227, 227, 254, 254, 275, 275, 290, 290, 321, 321, 347, 347, 355, 355, 386, 386, 395, 395, 409, 409, 420, 420, 468, 468, 488, 488, 516, 516, 541, 541, 614, 614, 704, 704], "q = (0, 1/2, 1)": [79, 87, 88, 92, 99, 106, 108, 110, 112, 113, 119, 123, 133, 134, 149, 154, 154, 163, 164, 172, 176, 184, 184, 188, 189, 191, 195, 196, 196, 200, 207, 215, 231, 243, 254, 256, 267, 279, 284, 296, 308, 308, 334, 359, 362, 367, 374, 377, 395, 400, 406, 407, 419, 437, 457, 474, 480, 500, 505, 519, 558, 558, 593, 628, 704, 707], "q = (0, 0, 3/2)": [84, 84, 100, 100, 100, 100, 119, 119, 119, 119, 135, 135, 135, 135, 135, 135, 160, 160, 161, 161, 178, 178, 178, 178, 191, 191, 191, 191, 201, 201, 218, 218, 218, 218, 282, 282, 282, 282, 282, 282, 322, 322, 351, 351, 351, 351, 372, 372, 402, 402, 402, 402, 421, 421, 479, 479, 479, 479, 542, 542, 578, 578, 578, 578, 707, 707]}, "dispersion_cm-1": {"(ζ, 0, 0)": {"ζ = 0": [0, 0, 0, 97, 98, 98, 112, 119, 119, 124, 124, 125, 125, 139, 139, 156, 156, 164, 172, 173, 176, 182, 187, 196, 196, 197, 201, 203, 213, 214, 221, 221, 232, 232, 238, 260, 263, 269, 293, 295, 303, 309, 328, 360, 370, 380, 384, 384, 389, 406, 406, 408, 426, 433, 451, 455, 474, 512, 516, 516, 520, 560, 560, 653, 700, 703], "ζ = 3/4*": [81, 82, 84, 87, 98, 102, 109, 113, 119, 121, 122, 125, 136, 138, 142, 146, 153, 154, 162, 169, 174, 176, 179, 181, 188, 192, 195, 198, 201, 204, 211, 215, 233, 242, 255, 270, 271, 282, 290, 294, 308, 310, 340, 346, 351, 366, 377, 387, 389, 402, 409, 411, 411, 432, 463, 464, 485, 498, 506, 527, 559, 567, 589, 618, 703, 706], "ζ = 3/2": [79, 87, 88, 92, 99, 106, 108, 110, 112, 113, 119, 123, 133, 134, 149, 154, 154, 163, 164, 172, 176, 184, 184, 188, 189, 191, 195, 196, 196, 200, 207, 215, 231, 243, 254, 256, 267, 279, 284, 296, 308, 308, 334, 359, 362, 367, 374, 377, 395, 400, 406, 407, 419, 437, 457, 474, 480, 500, 505, 519, 558, 558, 593, 628, 704, 707]}, "(ζ, ζ, 0)": {"ζ = 0": [0, 0, 0, 97, 98, 98, 112, 119, 119, 124, 124, 125, 125, 139, 139, 156, 156, 164, 172, 173, 176, 182, 187, 196, 196, 197, 201, 203, 213, 214, 221, 221, 232, 232, 238, 260, 263, 269, 293, 295, 303, 309, 328, 360, 370, 380, 384, 384, 389, 406, 406, 408, 426, 433, 451, 455, 474, 512, 516, 516, 520, 560, 560, 653, 700, 703], "ζ = 1/3*": [66, 69, 92, 96, 97, 104, 111, 112, 119, 121, 122, 127, 131, 135, 136, 142, 155, 158, 166, 172, 176, 179, 185, 188, 190, 192, 196, 197, 202, 207, 211, 224, 229, 242, 255, 258, 263, 277, 288, 296, 307, 308, 344, 348, 362, 363, 378, 389, 390, 403, 404, 410, 418, 437, 458, 473, 475, 505, 506, 511, 547, 563, 584, 634, 702, 707], "ζ = 1/2": [79, 87, 88, 92, 99, 106, 108, 110, 112, 113, 119, 123, 133, 134, 149, 154, 154, 163, 164, 172, 176, 184, 184, 188, 189, 191, 195, 196, 196, 200, 207, 215, 231, 243, 254, 256, 267, 279, 284, 296, 308, 308, 334, 359, 362, 367, 374, 377, 395, 400, 406, 407, 419, 437, 457, 474, 480, 500, 505, 519, 558, 558, 593, 628, 704, 707]}, "(0, 0, ζ)": {"ζ = 0": [0, 0, 0, 97, 97, 98, 112, 119, 119, 124, 124, 124, 125, 139, 139, 156, 156, 171, 172, 172, 173, 182, 182, 187, 196, 196, 197, 203, 203, 214, 216, 221, 221, 232, 232, 260, 260, 269, 293, 293, 309, 328, 328, 350, 380, 380, 384, 384, 389, 390, 406, 406, 408, 426, 455, 455, 512, 516, 516, 520, 520, 560, 560, 641, 700, 703], "ζ = 3/4*": [68, 68, 90, 92, 98, 98, 105, 105, 118, 121, 121, 123, 137, 137, 140, 148, 151, 151, 163, 176, 176, 179, 179, 181, 186, 186, 196, 203, 203, 203, 212, 212, 236, 236, 253, 268, 268, 288, 292, 292, 314, 317, 332, 332, 365, 365, 367, 389, 389, 403, 410, 410, 412, 428, 461, 461, 497, 497, 500, 534, 534, 589, 589, 611, 703, 703], "ζ = 3/2": [84, 84, 100, 100, 100, 100, 119, 119, 119, 119, 135, 135, 135, 135, 135, 135, 160, 160, 161, 161, 178, 178, 178, 178, 191, 191, 191, 191, 201, 201, 218, 218, 218, 218, 282, 282, 282, 282, 282, 282, 322, 322, 351, 351, 351, 351, 372, 372, 402, 402, 402, 402, 421, 421, 479, 479, 479, 479, 542, 542, 578, 578, 578, 578, 707, 707]}}, "density_of_states": {"bin_width_cm-1": 40, "percent_of_modes": [0, 2, 12, 12, 16, 9, 6, 6, 5, 7, 7, 3, 5, 3, 2, 2, 0, 3]}, "mean_frequency_cm-1": 285, "mean_frequency_by_element_cm-1": {"Na": 225, "Sr": 142, "Nb": 251, "O": 372}, "debye_temperature_of_the_mean_frequency_K": 547, "widest_gap_cm-1": 47, "branch_groups": [{"branches": 40, "range_cm-1": [0, 296], "kinetic_energy_percent": {"Sr": 44, "O": 36, "Na": 10}}, {"branches": 14, "range_cm-1": [303, 438], "kinetic_energy_percent": {"O": 73, "Na": 13, "Nb": 12}}, {"branches": 10, "range_cm-1": [451, 653], "kinetic_energy_percent": {"O": 93}}, {"branches": 2, "range_cm-1": [700, 708], "kinetic_energy_percent": {"O": 99}}], "zero_point_energy_meV_per_atom": 53.0, "vibrational_free_energy_meV_per_atom": {"50 K": 53, "100 K": 51, "200 K": 39, "298 K": 19, "600 K": -82, "1000 K": -272}, "vibrational_entropy_J_per_K_mol_atoms": {"50 K": 1.5, "100 K": 6.2, "200 K": 15.9, "298 K": 23.6, "600 K": 39.3, "1000 K": 51.7}, "isochoric_heat_capacity_J_per_K_mol_atoms": {"50 K": 3.8, "100 K": 10.2, "200 K": 17.6, "298 K": 20.8, "600 K": 23.7, "1000 K": 24.5}, "isochoric_specific_heat_at_298_K_J_per_g_K": 0.482, "mean_on_site_force_constant_N_per_m": {"Na": 77, "Sr": 121, "Nb": 456, "O": 153}, "rms_displacement_along_one_axis_at_298_K_Å": {"Na": 0.101, "Sr": 0.079, "Nb": 0.062, "O": 0.088}, "rms_displacement_along_one_axis_at_0_K_Å": {"Na": 0.061, "Sr": 0.039, "Nb": 0.032, "O": 0.059}, "rms_displacement_by_axis_at_298_K_Å": {"Na": {"c": 0.077, "perpendicular to c": 0.111}, "Sr": {"c": 0.078, "perpendicular to c": 0.08}, "Nb": {"c": 0.063, "perpendicular to c": 0.062}, "O": {"c": 0.083, "perpendicular to c": 0.091}}}, "ground_state": {"method": "r²SCAN", "program": "dft", "energy_above_hull_meV_per_atom": 0, "magnetic_order": "none"}, "notes_on_the_results": {"notes": ["The optical frequencies at Γ are without the shift of the longitudinal modes, which takes none above the highest.", "The zone's boundary is listed only where a wave doubles the cell. The softest mode there has 65% of its kinetic energy on Sr, 15% on Nb and 15% on O, and moves the atoms mostly perpendicular to c."]}, "run_times": {"this_property": ["r²SCAN single point, 15 runs (22 atoms, 32 k-points): 14 to 29 s each on 4 vCPUs (AMD EPYC), summing to 6.1 min.", "r²SCAN single point, 42 runs (44 atoms, 16 k-points): 14 to 21 s each on 16 vCPUs (AMD EPYC), summing to 12 min.", "r²SCAN DFPT permittivity and Born charges with their ground state (22 atoms, 32 k-points, further k-points of its own for the field's response): 15 s on 16 vCPUs (AMD EPYC).", "phonopy, phonon spectrum and thermal properties from given force constants (22 atoms): 3 s on 4 vCPUs (AMD EPYC).", "phonopy, phonon density of states from given force constants (22 atoms): 2 s on 4 vCPUs (AMD EPYC).", "phonopy, phonon dispersion from given force constants (22 atoms): 2 s on 4 vCPUs (AMD EPYC).", "Together these used 3.6 vCPU-hours."]}}